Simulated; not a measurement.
{"formula": "NaCuZrSe2S", "space_group": "Cmcm", "property": "orbital make-up of the electronic states", "method": {"name": "r²SCAN, with Löwdin's projections of the states", "program": "our DFT code", "known_error": "In our tests on 61 crystals, our DFT code and VASP agreed within 0.05 eV on a centre and 1 point on a share nine times in ten, but another choice of orbitals often changes a share by 10 to 60% of itself, and typically moves a centre by 0.1 eV, or by 0.3 for an early metal's d and 0.7 for a metal's p."}, "notes": ["Our DFT code projects the states on free atoms' orbitals, made orthogonal by Löwdin's method, and our own script averages over energy, so counts and shares are approximate.", "A shell's centre is the mean energy of the middle 80% of its filled states, over all its element's atoms, and its marks are the means around their 10% and 90% points. Its count includes its share of the bonds, so a formally empty shell has one too.", "Energies are from the valence-band top, and states are counted down to −12 eV, or −17 for Zr 4d, Se 4p and S 3p. A shell may have gaps between its marks, so its centre is a mean and needn't be a level. Weight in a distant band can pull a mark far out, and the centre too.", "The shares of the highest filled and the lowest empty state are means over any states that are degenerate with them. Those within 0.3 eV can differ, since a flatter band nearby can outweigh that state.", "The rest of the states lies in shells that aren't named, such as most elements' outer s, or in no orbital, as between the atoms. Most metals' empty p shells aren't projected on, so their neighbours' counts and shares take in part of that weight.", "These states are calculated without spin–orbit coupling, which would split Se 4p.", "The remaining notes are on the crystal's structure and ground state.", "r²SCAN puts Cu's and Ag's filled d levels too high, so such a compound's gap is typically 0.6 to 1.1 eV too narrow, and can close."], "structure": {"cell": {"a": 3.807, "b": 13.422, "c": 9.898}, "sites": [["Na", "4c", 0, 0.2611, 0.25], ["Cu", "4c", 0, 0.5288, 0.25], ["Zr", "4a", 0, 0, 0], ["Se", "8f", 0, 0.3634, 0.5566], ["S", "4c", 0, 0.9303, 0.25]], "relaxed_in": "r²SCAN", "starting_structure": "a calculated one from the Open Quantum Materials Database"}, "values": {"filled_shells": {"Cu 3d": {"electrons_per_atom": 9.7, "centre_eV": -2.54, "lower_mark_eV": -4.1, "upper_mark_eV": -1.1}, "Zr 4d": {"electrons_per_atom": 2.7, "centre_eV": null, "lower_mark_eV": null, "upper_mark_eV": -1.3}, "Se 4p": {"electrons_per_atom": 4.8, "centre_eV": -3.0, "lower_mark_eV": -4.8, "upper_mark_eV": -1.0}, "S 3p": {"electrons_per_atom": 4.9, "centre_eV": -3.79, "lower_mark_eV": -5.4, "upper_mark_eV": -1.0}}, "shares_within_0.3_eV_of_the_valence_band_top_percent": {"Cu 3d": 33, "S 3p": 31, "Se 4p": 31, "Zr 4d": 4, "the rest": 2}, "shares_within_0.3_eV_of_the_conduction_band_bottom_percent": {"Zr 4d": 75, "Se 4p": 14, "Cu 3d": 2, "S 3p": 1, "the rest": 7}, "shares_of_the_highest_filled_state_percent": {"Se 4p": 36, "S 3p": 33, "Cu 3d": 30, "the rest": 1}, "shares_of_the_lowest_empty_state_percent": {"Zr 4d": 74, "Se 4p": 9, "Cu 3d": 4, "S 3p": 2, "the rest": 10}}, "ground_state": {"method": "r²SCAN", "program": "our DFT code", "energy_above_hull_meV_per_atom": 6, "magnetic_order": "none"}, "notes_on_the_results": {"notes": ["Part of Zr 4d lies far down, among the s bands, which pull its lower mark down to −9.6 eV, and can pull its centre too, which comes out at −3.61 eV, so neither is given as a value."]}, "run_times": {"this_property": ["Our DFT code, r²SCAN single point with density of states (12 atoms, 192 k-points, 1,350-point k-mesh for the density of states): 58 s on 16 vCPUs (Intel Xeon)."]}}